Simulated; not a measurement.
{"formula": "TlCeZnTe3", "space_group": "Cmcm", "property": "magnetic ordering temperature, exchange couplings and magnons", "method": {"name": "r²SCAN+rVV10 fit to collinear orders' energies, with a classical Monte Carlo", "program": "The DFT code and UppASD 6.0.2", "known_error": "Our tests had too few crystals with such spins to give its error."}, "notes": ["The Curie–Weiss temperature is much rougher than an ordering temperature, and can have the wrong sign where couplings compete.", "With the same couplings, quantum spins S would have mean-field and Curie–Weiss temperatures (S + 1)/S times as large as these classical ones.", "The remaining notes are on the crystal's structure and ground state.", "r²SCAN leaves the 4f electron of trivalent Ce at the Fermi level, which can make an insulator a metal. A partly filled 4f shell has several states in r²SCAN, and a calculation can end in one that is up to 0.1 eV per atom above the lowest.", "r²SCAN+rVV10 can choose the wrong magnetic order, or give one to a crystal that really has none."], "caution": "Some of these results are doubtful; see the notes after them.", "structure": {"cell": {"a": 4.439, "b": 15.084, "c": 11.913}, "sites": [["Tl", "4c", 0, 0.2462, 0.25], ["Ce", "4a", 0, 0, 0], ["Zn", "4c", 0, 0.5364, 0.25], ["Te", "4c", 0, 0.9276, 0.25], ["Te", "8f", 0, 0.3601, 0.5703]], "relaxed_in": "r²SCAN+rVV10", "starting_structure": "a calculated one from the Open Quantum Materials Database"}, "values": {"neel_temperature_K": null}, "ground_state": {"method": "r²SCAN+rVV10", "program": "dft", "energy_above_hull_meV_per_atom": 25, "magnetic_order": "antiferromagnetic"}, "notes_on_the_results": {"notes": ["Those differ slightly, which adds to the error of any difference between the runs, and can by itself fail a check.", "The fit is too poor for any of the figures below to be given as a value. Such a misfit comes from couplings of more than two spins, from orbitals that are filled differently in different orders, or from longer couplings than could be fitted.", "The couplings are from the energies of collinear orders, with the relaxed crystal held. 12 runs were made, in cells of up to 24 atoms, of which 1 is left out, for moments that changed their sizes or directions. The k-meshes have 12 to 24 points.", "They are fitted to E = −Σ J e·e over pairs of unit vectors, so a positive J favours parallel spins. There are 4 couplings, out to 7.9 Å, which take in those of longer bonds. Of the couplings, 3 are too small to tell from none, and taken as none. The model lacks a coupling between spins two steps apart along a row of neighbours, at 8.9 Å, which no order in a merely doubled cell can show. The fit misses the energies by 47 meV per spin, where those energies span 160 meV per spin. The spins are Ce 1.0 μB, by the orders' net moments. Spin–orbit coupling is left out, and the functional describes the f moments of Ce badly, so what follows may be far from the truth.", "The chief couplings in meV, each with the first atom's number of such neighbours and how their spins lie: Ce–Ce +27.2 (2 at 5.96 Å, opposed).", "All of one atom's couplings add up to: Ce −54.3 meV. In such a sum each counts as positive where it favours this order. In the model, parallel spins lie 54 meV per spin below this order, with the structure held.", "Cooled in UppASD, the model ends in a spiral or canted state, 54 meV per spin below this order. In that state the Ce–Ce pairs at 5.96 Å that are opposed in this order have a mean cosine of +1.00. The gain is under twice what the fit misses its own energies by, so it doesn't show which state is really lower.", "In a classical Monte Carlo (UppASD) it is disordered even at a twenty-fifth of the 210 K of mean field, so no ordering temperature or magnons are given. Its couplings of over a twentieth of the strongest join the spins only into chains. The Curie–Weiss temperature is +210 K for these classical spins.", "The remaining notes are on the crystal's structure and ground state.", "Beside the open 4f shell of trivalent Ce, the gap in r²SCAN+rVV10 usually opens at the 4f levels, and one of this size was typically a third of HSE06's in our tests."]}, "run_times": {"this_property": ["r²SCAN+rVV10 single point (24 atoms, 12 k-points, spin-polarised): 34 s on 16 vCPUs (Intel Xeon).", "r²SCAN+rVV10 single point, 4 runs (spin-polarised): from 4.8 min (12 atoms, 24 k-points) to 11 min (24 atoms, 12 k-points) on 4 vCPUs (Intel Xeon), summing to 31 min.", "r²SCAN+rVV10 single point, 7 runs (24 atoms, spin-polarised): from 2.5 min to 21 min (both of those: 15 k-points) on 16 vCPUs (Intel Xeon), summing to 77 min.", "r²SCAN+rVV10 single point, with its SCF unconverged (24 atoms, 12 k-points, spin-polarised): 17 min on 4 vCPUs (Intel Xeon).", "UppASD, classical Heisenberg Monte Carlo temperature scan with the model's ground state (4 spins and 4 couplings per cell, supercells of some thousands of spins): 32 s on 16 vCPUs (AMD EPYC).", "Together these used 24 vCPU-hours."]}}